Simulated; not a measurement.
{"title": "HCl turning OH into H₂O, with H₂O as the proton's relay, on AlN(10-10), with one OH on each top Al and one H on each top N", "sort": "an anion's removal by an acid", "process": "chemical etching, by neutral molecules or atoms in a vacuum, with no ions, light or solvent", "equation": "*Al + *OH + HCl(g) + H₂O(g) → *Al–Cl + H₂O(g) + H₂O(g)", "notation": "A star marks an atom that is bound to the rest of the solid, a dot a dangling bond, and (g) one molecule or atom in the gas.", "surface": "AlN(10-10), with one OH on each top Al and one H on each top N.", "molecules": ["HCl, hydrogen chloride", "H₂O, water"], "series": [{"series": "A molecule parts over two of the surface's atoms (the proton's relay: H₂O; the surface: AlN(10-10), with one OH on each top Al and one H on each top N; the atoms to which its halves are drawn: Al and OH)", "what_changes": "the etchant", "here": "HCl"}, {"series": "A molecule parts over two of the surface's atoms (the etchant: HCl; the surface: AlN(10-10), with one OH on each top Al and one H on each top N; the atoms to which its halves are drawn: Al and OH)", "what_changes": "the proton's relay", "here": "H₂O"}, {"series": "A molecule parts over two of the surface's atoms (the etchant: HCl; the proton's relay: H₂O; the atoms to which its halves are drawn: a cation and OH)", "what_changes": "the surface and its site", "here": "AlN(10-10), with one OH on each top Al and one H on each top N; Al and OH"}], "method": {"slab": "The slab was cut from the bulk crystal, with 4 bilayers and the same ending on its back. That and the lowest 2 bilayers are held. The best arrangements from annealing with the learned potential PET-MAD-S were at most 0.01 eV lower in DFT. For this record DFT relaxed all but the 66 held atoms of the slab's 132 (Al₄₈N₄₈H₂₄O₁₂), in a periodic cell of 10.56 by 9.95 Å at 118° (0.93 nm²) that is 27.5 Å high. The cell's sides and the held atoms' places were set beforehand, with our DFT code, another plane-wave PAW code.", "dft": "Plane-wave PAW DFT in VASP 6.6.1, with a cutoff of 500 eV, the Γ point alone, Gaussian smearing of 0.01 eV and a dipole correction. Each gas is one molecule in a box, at the same cutoff. The PAW datasets are VASP's Al, Cl_h, H_GW, N_GW_new and O_GW_new, whose projectors are applied in real space on slabs. Structures were converged on r²SCAN+rVV10's own forces, to 0.03 eV/Å unless a doubt says otherwise, by our optimiser, in which a learned potential only chooses the next point. Each energy is then a single point from a fresh start, with its total moment held at a whole number. Where a closed shell on a slab had orbitals that polarise easily, or a narrow gap, a start with opposed moments was tried too, and a triplet if that won, if the gap was narrow or, in r²SCAN+rVV10, if one atom had filled and empty levels close together. A molecule with a small gap was tried at other total moments. Other methods began from r²SCAN+rVV10's moments, and on a slab kept an open shell's total. The lowest state is given, and that search can miss a lower one. The values in HSE06-D3(BJ), rev-vdW-DF2 and RPBE are such single points on r²SCAN+rVV10's structures, and not those methods' own minima or saddles. RPBE has no dispersion term, so can put a state that dispersion binds, as it does a large adsorbed molecule, far too high. Short launches in RPBE start each run, seed its spins, and print the charges of r²SCAN+rVV10's orbitals, which they then hold still. Their energies and forces, of which VASP can warn, aren't used. HSE06's exact exchange is on VASP's coarser grid (PRECFOCK = Fast), which by an estimate puts about 1% of such cases off by 0.02 to 0.05 eV, or over 10% of a small value.", "search": "Paths were searched with the potential PET-MAD (PET-MAD-S 1.6, learned from r²SCAN without spin), with D3(BJ) added. From 3 choices of reacting atoms it relaxed 128 poses with the bonds half made, tried to climb from 16 of them to saddles, and drove the bonds from 16 other starts, and found 8 paths, repeats included. The choices were of these sorts: over two bonded atoms; over two atoms that aren't bonded. 3 of the lowest paths were then tried in DFT. The record gives one that runs downhill from the gas if there is one, and otherwise the lowest, preferring those without side reactions. Each saddle has a negative curvature in DFT, and was followed down on both sides. A lower path, or another reaction altogether, may exist. Any barrier between the gas and the path's start wasn't searched for in DFT. Beside those counts, a second search from 31 new starts, with another learned potential, offered DFT two further paths. The lowest product was also sought by a second search, from new starts.", "zero_point_terms": "They are harmonic, from the vibrations of 12 atoms at and around the reacting bonds, with all the others held. DFT's are from central differences of 0.03 Å, which soften the turning of an X–H, so that a free H₂'s or HF's reads up to about 200i cm⁻¹. "}, "known_errors": ["This sort of step hasn't been checked against measurements. Where 17 saddles from the same search were set against experiments, mostly for small molecules on silicon and metals, r²SCAN+rVV10's energy from the gas was off by 0.38 eV on average (70% of their mean size), and too low in 16. These checks, and any counts of repeated searches, are from calculations in our DFT code, another code. The quickest 26 of 28 steps that were searched afresh in both codes had the same sort of outcome, though in one a search found only a part of the path. Their r²SCAN+rVV10 barriers and other energies differed by a mean 0.018 eV (under 2%), and by at most 0.05 eV but for two reaction energies (0.13 and 0.28 eV), whose searches probably found different products. The other 2 weren't compared.", "In a random 44 steps with a whole barrier, a harder search from another seed moved that by a mean 0.04 eV (3%), and lowered no highest saddle by over 0.05 eV, but in two it found only a barrier 0.3 or 0.5 eV (5 or 48%) higher. Of eight with a partial or stray path, it lowered one by 1.05 eV (75% of those barriers' mean). Of 11 with no barrier, it gave a saddle in one. ", "Energies are electronic ones, extrapolated to no smearing, with no zero-point, thermal or entropy terms and no spin–orbit coupling. They hold for this slab and coverage, and the slab's size wasn't varied for this case."], "doubts": ["Some of these results are doubtful; see the notes after them."], "reacting_bonds": {"mechanism_searched": "The molecule's Cl goes to Al. Its H goes to OH, which leaves as H₂O. The proton goes by way of H₂O, which takes it and gives up one of its own.", "site_and_mechanism": "over two bonded atoms", "bonds_to_form": ["Al85–Cl133", "O135–H134", "O97–H136"], "bonds_to_break": ["Cl133–H134", "O135–H136"], "bonds_free_to_break_or_stay": ["O97–Al85"]}, "outcome": "One saddle was found on the path. The step's largest rise is from intermediate 1 to the products apart.", "values": [{"quantity": "barrier, for a later part of the step", "definition": "The energy of the saddle less that of intermediate 1.", "eV": {"r²SCAN+rVV10": 0.66, "HSE06-D3(BJ)": 0.63, "rev-vdW-DF2": 0.66, "RPBE": 0.8}, "agreement": "The slab's 3 methods with dispersion span 0.03 eV, or 5% of r²SCAN+rVV10's value.", "zero_point_term_to_add_eV": {"r²SCAN+rVV10": 0.03}}, {"quantity": "saddle's energy from the gas, for a later part of the step", "definition": "The energy of the saddle less that of the reactants apart. It's negative where the saddle lies below the gas's level.", "eV": {"r²SCAN+rVV10": -0.74, "HSE06-D3(BJ)": -0.73, "rev-vdW-DF2": -0.6, "RPBE": 0.47}, "agreement": "The slab's 3 methods with dispersion agree on the sign, and span 0.14 eV, or 19% of r²SCAN+rVV10's value. RPBE, without dispersion, has the opposite sign to r²SCAN+rVV10.", "zero_point_term_to_add_eV": {"r²SCAN+rVV10": 0.23}}, {"quantity": "reverse barrier, for a part of the step", "definition": "The energy of the saddle less that of intermediate 2.", "eV": {"r²SCAN+rVV10": 0.65, "HSE06-D3(BJ)": 0.66, "rev-vdW-DF2": 0.64, "RPBE": 0.86}, "agreement": "The slab's 3 methods with dispersion span 0.02 eV, or 3% of r²SCAN+rVV10's value.", "zero_point_term_to_add_eV": {"r²SCAN+rVV10": -0.01}}, {"quantity": "largest rise", "definition": "Each method's own largest rise from one state to a later one, between the reactants and the products, among the states that it calculated. In r²SCAN+rVV10 it's from intermediate 1 to the products apart.", "eV": {"r²SCAN+rVV10": 1.23, "HSE06-D3(BJ)": 1.1, "rev-vdW-DF2": 1.09, "RPBE": 0.8}, "agreement": "The slab's 3 methods with dispersion span 0.14 eV, or 11% of r²SCAN+rVV10's value.", "zero_point_term_to_add_eV": {"r²SCAN+rVV10": -0.15}}, {"quantity": "adsorption energy", "definition": "The energy of the adsorbed complex less that of the reactants apart. It's negative where the gas binds, before it reacts. Only places near the reacting sites were searched.", "eV": {"r²SCAN+rVV10": -1.06, "HSE06-D3(BJ)": -1.0, "rev-vdW-DF2": -0.96, "RPBE": -0.21}, "agreement": "The slab's 3 methods with dispersion agree on the sign, and span 0.10 eV, or 9% of r²SCAN+rVV10's value. RPBE, without dispersion, has the same sign as r²SCAN+rVV10.", "zero_point_term_to_add_eV": {"r²SCAN+rVV10": 0.16}}, {"quantity": "reaction energy", "definition": "The energy of the products apart less that of the reactants apart. It's negative where the step releases energy. The surface after was relaxed from this path's end, and may not be in its lowest form.", "eV": {"r²SCAN+rVV10": -0.17, "HSE06-D3(BJ)": -0.29, "rev-vdW-DF2": -0.17, "RPBE": -0.09}, "agreement": "The slab's 3 methods with dispersion agree on the sign, and span 0.12 eV, or 71% of r²SCAN+rVV10's value. RPBE, without dispersion, has the same sign as r²SCAN+rVV10.", "zero_point_term_to_add_eV": {"r²SCAN+rVV10": 0.05}}, {"quantity": "reaction energy before anything leaves", "definition": "The energy of the path's end less that of the reactants apart. In r²SCAN+rVV10 the path's end lies 0.14 eV above the lowest adsorbed product found.", "eV": {"r²SCAN+rVV10": -1.25, "HSE06-D3(BJ)": -1.28, "rev-vdW-DF2": -1.1, "RPBE": -0.29}, "agreement": "The slab's 3 methods with dispersion agree on the sign, and span 0.18 eV, or 14% of r²SCAN+rVV10's value. RPBE, without dispersion, has the same sign as r²SCAN+rVV10.", "zero_point_term_to_add_eV": {"r²SCAN+rVV10": 0.24}}, {"quantity": "desorption energy of what leaves", "definition": "The energy of the products apart less that of the path's end. It includes the surface's relaxation afterwards, and no barrier to it was searched for. In r²SCAN+rVV10 the path's end lies 0.14 eV above the lowest adsorbed product found.", "eV": {"r²SCAN+rVV10": 1.08, "HSE06-D3(BJ)": 0.98, "rev-vdW-DF2": 0.93, "RPBE": 0.2}, "agreement": "The slab's 3 methods with dispersion agree on the sign, and span 0.15 eV, or 14% of r²SCAN+rVV10's value. RPBE, without dispersion, has the same sign as r²SCAN+rVV10.", "zero_point_term_to_add_eV": {"r²SCAN+rVV10": -0.19}}, {"quantity": "reaction energy to the lowest adsorbed product found", "definition": "The energy of a lower form of the path's end less that of the reactants apart. It's the same as intermediate 2. The atoms that are to leave lie up to 1.2 Å from their places at the path's end, and the others up to 0.7 Å. No bond's length differs by over 15%.", "eV": {"r²SCAN+rVV10": -1.39, "HSE06-D3(BJ)": -1.39, "rev-vdW-DF2": -1.23, "RPBE": -0.38}, "agreement": "The slab's 3 methods with dispersion agree on the sign, and span 0.16 eV, or 12% of r²SCAN+rVV10's value. RPBE, without dispersion, has the same sign as r²SCAN+rVV10.", "zero_point_term_to_add_eV": {"r²SCAN+rVV10": 0.24}}, {"quantity": "desorption energy from the lowest adsorbed product found", "definition": "The energy of the products apart less that of this adsorbed product. It includes the surface's relaxation afterwards, and no barrier to it was searched for. It ends at the path's own surface after the step.", "eV": {"r²SCAN+rVV10": 1.22, "HSE06-D3(BJ)": 1.1, "rev-vdW-DF2": 1.06, "RPBE": 0.29}, "agreement": "The slab's 3 methods with dispersion agree on the sign, and span 0.16 eV, or 13% of r²SCAN+rVV10's value. RPBE, without dispersion, has the same sign as r²SCAN+rVV10.", "zero_point_term_to_add_eV": {"r²SCAN+rVV10": -0.19}}], "notes": ["Where two minima follow each other on the path, the saddle between them wasn't located. They can differ in conformation or in bonding.", "A separate search over sites and conformers found no product of this equation alone that lies more than 0.05 eV below this path's.", "No rate is given, since the barrier or the vibrations that were calculated don't support one."], "states": {"about": "All of these are r²SCAN+rVV10's, unless a key names another method. An atom's number is its place in the cell, and a bonded neighbour is any atom within about 1.3 times the sum of the covalent radii, which at a saddle can be a mere contact. Energies count from the surface before the step, with any arriving gas far away. An imaginary wavenumber is from DFT's curvature along a direction that the optimiser's model gave, so its size is roughly a lower limit. Stiff vibrations are the harmonic ones above 1300 cm⁻¹, of the atoms around the reacting bonds alone. A slab's gap and edges are those of the whole thin slab at its k-points, surface states and underside included, so they aren't the material's own. Where a molecule has no bound empty level, its LUMO is a state of its box. The dipole is the whole cell's, and is positive where its positive end is on top. Bader's charges are from VASP's smooth valence density, in basins that critic2 found, and in tests lay up to 0.23 e from those of our DFT code (about 6% of Si's, and 10% of H's). ", "in_order": [{"state": "the surface before the step", "is": "a minimum", "lengths_Å": {"O97–Al85": 1.74}, "stiff_vibrations_per_cm": [3338, 3754], "bonded_neighbours_Å": {"Al85": "O97 1.74, N79 1.89, N81 1.89, N91 1.90", "O97": "H98 0.97, Al85 1.74"}, "bader_charges_e": {"Al85": 2.43, "O97": -1.47}, "gap_eV": {"r²SCAN+rVV10": 5.09, "HSE06-D3(BJ)": 5.85}, "band_edges_from_the_vacuum_eV": {"r²SCAN+rVV10": {"highest_filled": -6.95, "lowest_empty": -1.85}, "HSE06-D3(BJ)": {"highest_filled": -7.55, "lowest_empty": -1.69}}, "dipole_e_Å": -0.01}, {"state": "the first arriving gas", "is": "a molecule of HCl", "lengths_Å": {"Cl133–H134": 1.28}, "stiff_vibrations_per_cm": [2979], "bonded_neighbours_Å": {"Cl133": "H134 1.28", "H134": "Cl133 1.28"}, "bader_charges_e": {"Cl133": -0.3, "H134": 0.3}, "homo_lumo_gap_eV": {"r²SCAN+rVV10": 7.79, "HSE06-D3(BJ)": 8.3}}, {"state": "the second arriving gas", "is": "a molecule of H₂O", "lengths_Å": {"O135–H136": 0.96}, "stiff_vibrations_per_cm": [1629, 3778, 3882], "bonded_neighbours_Å": {"O135": "H136 0.96, H137 0.96", "H136": "O135 0.96"}, "bader_charges_e": {"O135": -1.25, "H136": 0.62}, "homo_lumo_gap_eV": {"r²SCAN+rVV10": 7.19, "HSE06-D3(BJ)": 7.95}}, {"state": "the adsorbed complex", "is": "a minimum off the path, the lowest that was found with the gas whole, which may lie at another site", "energy_eV": -1.06, "lengths_Å": {"O135–H134": 1.57, "Cl133–H134": 1.35, "O135–H136": 1.02, "H136–O97": 1.55, "O135–H108": 1.85}, "stiff_vibrations_per_cm": [1634, 2066, 2833, 3316, 3465, 3826], "bonded_neighbours_Å": {"O97": "H98 0.98, Al85 1.76", "H108": "O107 0.97", "Cl133": "H134 1.35", "H134": "Cl133 1.35", "O135": "H137 0.96, H136 1.02", "H136": "O135 1.02"}, "bader_charges_e": {"O97": -1.49, "H108": 0.68, "Cl133": -0.5, "H134": 0.44, "O135": -1.29, "H136": 0.68, "sum over the atoms from the gas": -0.03}, "gap_eV": {"r²SCAN+rVV10": 5.1, "HSE06-D3(BJ)": 5.87}, "dipole_e_Å": 0.07}, {"state": "the path's start", "is": "a minimum", "energy_eV": -1.24, "lengths_Å": {"Al85–Cl133": 4.23, "O135–H134": 1.01, "O97–H136": 1.12, "Cl133–H134": 1.96, "O135–H136": 1.3, "O97–Al85": 1.8}}, {"state": "intermediate 1", "is": "a minimum", "energy_eV": -1.41, "lengths_Å": {"Al85–Cl133": 3.57, "O135–H134": 0.96, "O97–H136": 1.08, "Cl133–H134": 4.53, "O135–H136": 3.94, "O97–Al85": 1.81}, "stiff_vibrations_per_cm": [1518, 1635, 1980, 2996, 3277, 3285, 3828], "bonded_neighbours_Å": {"Al85": "O97 1.81, N79 1.87, N81 1.87, N91 1.88", "O97": "H98 1.01, H136 1.08, Al85 1.81", "Cl133": "none", "H134": "O135 0.96", "O135": "H134 0.96, H137 0.99", "H136": "O97 1.08"}, "bader_charges_e": {"Al85": 2.43, "O97": -1.44, "Cl133": -0.73, "H134": 0.63, "O135": -1.32, "H136": 0.62}, "gap_eV": {"r²SCAN+rVV10": 4.59, "HSE06-D3(BJ)": 5.36}, "dipole_e_Å": -0.28}, {"state": "the saddle", "is": "a saddle", "energy_eV": -0.74, "lengths_Å": {"Al85–Cl133": 2.28, "O135–H134": 0.96, "O97–H136": 0.97, "Cl133–H134": 3.99, "O135–H136": 2.05, "O97–Al85": 2.53}, "angles_deg": {"H134–Cl133–Al85": 100, "O97–Al85–Cl133": 72, "Cl133–H134–O135": 63, "H136–O135–H134": 135, "O135–H136–O97": 131, "Al85–O97–H136": 109}, "stiff_vibrations_per_cm": [1582, 1646, 3109, 3340, 3357, 3666, 3829], "bonded_neighbours_Å": {"Al85": "N91 1.91, N79 1.92, N81 1.93, Cl133 2.28", "O97": "H136 0.97, H98 1.00", "Cl133": "Al85 2.28", "H134": "O135 0.96", "O135": "H134 0.96, H137 0.99", "H136": "O97 0.97"}, "bader_charges_e": {"Al85": 2.42, "O97": -1.39, "Cl133": -0.82, "H134": 0.62, "O135": -1.3, "H136": 0.66}, "gap_eV": {"r²SCAN+rVV10": 5.07, "HSE06-D3(BJ)": 5.83}, "dipole_e_Å": 0.1}, {"state": "intermediate 2", "is": "a minimum", "energy_eV": -1.39, "lengths_Å": {"Al85–Cl133": 2.16, "O135–H134": 0.96, "O97–H136": 0.96, "Cl133–H134": 4.37, "O135–H136": 2.59, "O97–Al85": 4.22}, "stiff_vibrations_per_cm": [1626, 1650, 3144, 3343, 3486, 3783, 3831], "bonded_neighbours_Å": {"Al85": "N79 1.88, N91 1.88, N81 1.88, Cl133 2.16", "O97": "H136 0.96, H98 0.98", "Cl133": "Al85 2.16", "H134": "O135 0.96", "O135": "H134 0.96, H137 1.00", "H136": "O97 0.96"}, "bader_charges_e": {"Al85": 2.4, "O97": -1.31, "Cl133": -0.82, "H134": 0.63, "O135": -1.33, "H136": 0.62}, "gap_eV": {"r²SCAN+rVV10": 5.13, "HSE06-D3(BJ)": 5.9}, "dipole_e_Å": 0.01}, {"state": "the path's end", "is": "a minimum", "energy_eV": -1.25, "lengths_Å": {"Al85–Cl133": 2.15, "O135–H134": 0.96, "O97–H136": 0.98, "Cl133–H134": 3.08, "O135–H136": 1.86, "O97–Al85": 4.46}, "stiff_vibrations_per_cm": [1620, 1641, 3351, 3419, 3514, 3577, 3834], "bonded_neighbours_Å": {"Al85": "N79 1.88, N81 1.88, N91 1.88, Cl133 2.15", "O97": "H98 0.98, H136 0.98", "Cl133": "Al85 2.15", "H134": "O135 0.96", "O135": "H134 0.96, H137 0.98", "H136": "O97 0.98"}, "bader_charges_e": {"Al85": 2.4, "O97": -1.36, "Cl133": -0.81, "H134": 0.63, "O135": -1.28, "H136": 0.67}, "gap_eV": {"r²SCAN+rVV10": 5.02, "HSE06-D3(BJ)": 5.89}, "dipole_e_Å": -0.32}, {"state": "the surface after the step", "is": "a minimum", "lengths_Å": {"Al85–Cl133": 2.16}, "stiff_vibrations_per_cm": [3329], "bonded_neighbours_Å": {"Al85": "N91 1.88, N81 1.88, N79 1.88, Cl133 2.16", "Cl133": "Al85 2.16"}, "bader_charges_e": {"Al85": 2.4, "Cl133": -0.81}, "gap_eV": {"r²SCAN+rVV10": 5.12, "HSE06-D3(BJ)": 5.89}, "band_edges_from_the_vacuum_eV": {"r²SCAN+rVV10": {"highest_filled": -7.27, "lowest_empty": -2.15}, "HSE06-D3(BJ)": {"highest_filled": -7.88, "lowest_empty": -1.99}}, "dipole_e_Å": -0.18}, {"state": "the first leaving gas", "is": "a molecule of H₂O", "lengths_Å": {"O97–H136": 0.96}, "stiff_vibrations_per_cm": [1637, 3782, 3886], "bonded_neighbours_Å": {"O97": "H98 0.96, H136 0.96", "H136": "O97 0.96"}, "bader_charges_e": {"O97": -1.23, "H136": 0.61}, "homo_lumo_gap_eV": {"r²SCAN+rVV10": 7.2, "HSE06-D3(BJ)": 7.96}}, {"state": "the second leaving gas", "is": "a molecule of H₂O", "lengths_Å": {"O135–H134": 0.96}, "stiff_vibrations_per_cm": [1630, 3776, 3879], "bonded_neighbours_Å": {"H134": "O135 0.96", "O135": "H134 0.96, H137 0.96"}, "bader_charges_e": {"H134": 0.62, "O135": -1.24}, "homo_lumo_gap_eV": {"r²SCAN+rVV10": 7.2, "HSE06-D3(BJ)": 7.96}}]}, "structures": {"about": "Positions in Å of the reacting groups and the atoms that hold them, with the vacuum along +z. The minima and saddles are r²SCAN+rVV10's. The slab is periodic in its plane, so two bonded atoms may be printed a cell apart.", "the path's start": "N79 -3.22 6.06 16.27; N81 -0.50 7.52 16.23; Al85 -2.13 7.31 17.14; N91 -3.03 8.96 17.09; O97 -1.58 6.93 18.81; H98 -0.70 7.36 19.04; Cl133 -4.96 8.04 20.19; H134 -3.49 6.93 20.84; O135 -2.74 6.25 20.83; H136 -2.12 6.61 19.74; H137 -3.18 5.42 20.62", "the saddle": "N79 -3.22 6.06 16.32; N81 -0.52 7.54 16.32; Al85 -2.17 7.32 17.31; N91 -3.02 9.01 17.03; O97 -0.43 6.43 18.92; H98 0.11 7.22 19.21; Cl133 -3.09 7.31 19.40; H134 -2.09 3.63 20.57; O135 -1.50 4.08 19.96; H136 -0.87 6.01 19.67; H137 -0.80 3.42 19.72", "the path's end": "N79 -3.24 6.06 16.26; N81 -0.49 7.52 16.28; Al85 -2.15 7.31 17.14; N91 -3.03 8.98 17.05; O97 1.17 5.94 19.78; H98 0.84 6.86 19.74; Cl133 -2.04 6.87 19.25; H134 -1.65 4.13 20.59; O135 -0.69 4.03 20.67; H136 0.47 5.40 20.21; H137 -0.42 3.33 20.03"}, "notes_on_the_results": {"doubts": ["At the path's start Cl133–H134 and O135–H136 parted already. No saddle was located for that, and one may lie higher."]}, "run_times": ["search for the step's paths with the learned potential PET-MAD and D3(BJ) (137 atoms): 4,025 s on 16 vCPUs (Intel Xeon).", "starts for a second search with the learned potential PET-MAD and D3(BJ) (137 atoms): 379 s on 8 vCPUs (AMD EPYC).", "searches for saddles and their ends with a learned potential, and not DFT (137 atoms): 106 s on one shared H100.", "single points on a second search's paths with the learned potential PET-MAD and D3(BJ) (137 atoms): 228 s on 4 vCPUs (AMD EPYC).", "r²SCAN+rVV10 relaxation in VASP, with the learned potential PET-MAD choosing the steps, 14 runs (131 to 137 atoms): 150 to 570 s each on 32 vCPUs (AMD EPYC, Intel Xeon).", "r²SCAN+rVV10 single point in VASP, after a rough start in RPBE, 19 runs (131 to 137 atoms): 185 to 494 s each on 32 vCPUs (AMD EPYC, Intel Xeon).", "r²SCAN+rVV10 relaxation of a molecule in VASP, with the learned potential PET-MAD choosing the steps, 4 runs (2 to 3 atoms): 57 to 206 s each on 8 vCPUs (AMD EPYC, Intel Xeon).", "r²SCAN+rVV10 single point of a molecule in VASP, after a rough start in RPBE, 4 runs (2 to 3 atoms): 91 to 164 s each on 8 vCPUs (AMD EPYC, Intel Xeon).", "r²SCAN+rVV10 search for saddles and their ends in VASP, with the learned potential PET-MAD choosing the steps (137 atoms): 7,828 s on 32 vCPUs (AMD EPYC).", "search for the lowest product with the learned potential PET-MAD and D3(BJ), 2 runs (134 to 137 atoms): 240 to 274 s each on 16 vCPUs (AMD EPYC).", "first guesses at the step's saddles with the learned potential PET-MAD and D3(BJ) (134 atoms): 350 s on 16 vCPUs (AMD EPYC).", "relaxations with a learned potential, and not DFT (131 atoms): 12 s on one shared H100.", "relaxations with the learned potential PET-MAD and D3(BJ) (131 atoms): 36 s on 8 vCPUs (AMD EPYC).", "rev-vdW-DF2 single point of a molecule in VASP, after a rough start in RPBE, 4 runs (2 to 3 atoms): 27 to 48 s each on 8 vCPUs (AMD EPYC, Intel Xeon).", "RPBE single point of a molecule in VASP, after a rough start in RPBE, 4 runs (2 to 3 atoms): 19 to 26 s each on 8 vCPUs (AMD EPYC, Intel Xeon).", "HSE06-D3(BJ) single point of a molecule in VASP, after a rough start in RPBE, 4 runs (2 to 3 atoms): 25 to 39 s each on 8 vCPUs (AMD EPYC, Intel Xeon).", "rev-vdW-DF2 single point in VASP, after a rough start in RPBE, 8 runs (131 to 137 atoms): 121 to 414 s each on 16 vCPUs (AMD EPYC).", "RPBE single point in VASP, after a rough start in RPBE, 8 runs (131 to 137 atoms): 113 to 423 s each on 16 vCPUs (AMD EPYC).", "HSE06-D3(BJ) single point in VASP, after a rough start in RPBE, 8 runs (131 to 137 atoms): 244 to 429 s each on 32 vCPUs (AMD EPYC, Intel Xeon).", "r²SCAN+rVV10 force constants by finite differences in VASP, 8 runs (131 to 137 atoms): 1,548 to 9,137 s each on 32 vCPUs (AMD EPYC, Intel Xeon).", "r²SCAN+rVV10 force constants by finite differences in VASP, 4 runs (2 to 3 atoms): 359 to 475 s each on 8 vCPUs (AMD EPYC, Intel Xeon)."]}